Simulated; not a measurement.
{"formula": "Ba2TiS4", "space_group": "Pnma", "property": "point defect", "of": {"defect": "interstitial Ti"}, "method": {"name": "HSE06 supercell at one k-point, with the atoms held where r²SCAN+rVV10 left them after a search in PBEsol, and corrected for its size", "program": "VASP 6.6.1, with our DFT code for the band gap and the permittivities, and pydefect 0.10.1 for the correction"}, "notes": ["Charges from +4 to −2 were calculated, in a supercell of 56 atoms whose images lie 11.4 Å apart. There, at one mean-value k-point, away from Γ, VASP relaxed 24 defect structures with PBEsol, and then, with r²SCAN+rVV10, the best at each charge that the defect held. A relaxation stops, often at its first step in the second functional, once it is predicted to gain under 4 meV more in the first or 8 meV in the second, and that gain is counted. One that runs out of steps may have up to 50 meV left. The size correction (after Kumagai and Oba) uses a static permittivity of 12 to 20 by axis.", "Each charge's spin was chosen at a k-point that splits degenerate levels, and in PBEsol unless another came close there, so a higher one may be the true one. Only its likeliest places were calculated, so a lower one may have been missed. Only the nearest neighbours are listed, so longer bonds may be left out.", "The remaining notes are on the crystal's structure and ground state.", "The gap in r²SCAN+rVV10 is typically 20 to 30% too narrow, by our tests."], "caution": "Some of these results are doubtful; see the notes after them.", "structure": {"cell": {"a": 9.083, "b": 6.815, "c": 12.329}, "sites": [["Ba", "4c", 0.0246, 0.25, 0.1734], ["Ba", "4c", 0.367, 0.25, 0.9168], ["Ti", "4c", 0.2721, 0.25, 0.5737], ["S", "4c", 0.0187, 0.25, 0.9067], ["S", "4c", 0.1927, 0.25, 0.4009], ["S", "8d", 0.1672, 0.5096, 0.6503]], "relaxed_in": "r²SCAN+rVV10", "starting_structure": "a measured one from the Crystallography Open Database"}, "values": {"host_band_gap_eV": 2.96, "stable_charges": null, "transition_levels": [{"charges": "+4/+3", "above_valence_band_eV": 0.4, "below_conduction_band_eV": 2.56}, {"charges": "+3/+2", "above_valence_band_eV": 1.13, "below_conduction_band_eV": 1.82}, {"charges": "+2/+1", "above_valence_band_eV": 2.14, "below_conduction_band_eV": 0.82}, {"charges": "+1/-1", "above_valence_band_eV": null, "below_conduction_band_eV": null}]}, "ground_state": {"method": "r²SCAN+rVV10", "program": "our DFT code", "energy_above_hull_meV_per_atom": 0, "magnetic_order": "none"}, "notes_on_the_results": {"notes": ["From another starting structure this defect rearranged the whole cell, so a lower form exists, its energies are upper limits, and its levels may be wrong.", "VASP then ran HSE06 on seven of the defect's structures and on the perfect cell, with the atoms held. Those are the states that were stable in r²SCAN or might become so, with any other spin that lay lowest in PBEsol but that neither of the two could hold, and the hybrid hasn't tested any other charge. The valence-band top is the perfect cell's highest level, moved by r²SCAN's step from its k-point to the true top, and the gap of 3.0 eV is HSE06's by our DFT code.", "As the Fermi level rises through the gap, the defect's charge seems to go from +4 to +3, then +2, then +1, then −1. (+4/+3) lies 0.40 eV above the valence-band top and 2.56 eV below the conduction-band bottom. (+3/+2) lies 1.13 eV above the valence-band top and 1.82 eV below the conduction-band bottom. (+2/+1) lies 2.14 eV above the valence-band top and 0.82 eV below the conduction-band bottom. (+1/−1) isn't settled: at a charge of 0, a further electron may well be held like the one before it, but this method can't show by how much. Whatever that state's energy, the charges +1 and −1 cross 2.58 eV above the valence-band top and 0.38 eV below the conduction-band bottom, so the donor level is at least that deep. The charge of −1 may not be stable at all, since the state at a charge of 0 may lie lower.", "Counting from the valence-band top, the study from r²SCAN+rVV10's energies, in the same gap, has (+4/+3) at 0.54 eV; (+3/+2) at 1.21 eV; (+2/+1) at 2.07 eV; (+1/−1) at 2.52 eV.", "At a charge of +4, it has 5 S at 2.12 to 2.42 Å, and one Ti atom has moved 1.8 Å off its site. At a charge of +3, with one unpaired electron and 73% of the atoms' spin on one Ti, it has 5 S at 2.29 to 2.61 Å and 1 Ti at 2.70 Å, and one Ba atom has moved 1.2 Å away from it. At a charge of +2, with two unpaired electrons and 77% of the atoms' spin on one Ti, it has 5 S at 2.34 to 2.67 Å and 1 Ti at 2.72 Å, and one Ba atom has moved 1.2 Å away from it. At a charge of +1, with one unpaired electron and 64% of the atoms' spin on one Ti, it has 5 S at 2.31 to 2.57 Å and 1 Ti at 2.64 Å, and one Ba atom has moved 1.2 Å away from it. At a charge of −1, with one unpaired electron and 89% of the atoms' spin on three Ti, it has 3 S at 2.31 Å and 1 Ti at 2.76 Å.", "At a charge of +4 at least one starting structure didn't settle, or rearranged the whole cell, and is left out. Where Ti has a partly filled d or f shell, its levels are less sure, since its structures and spins come from semilocal functionals, and a hybrid too can misplace such a shell.", "These further numbers aren't settled. By HSE06's own states, at +4, +3, +2, +1, 0, −1 and −2, (+1/0) lies 0.02 eV inside the conduction band. The energy of so spread an electron depends on the cell. At its one k-point, the perfect crystal's lowest empty level lies 0.21 eV above the conduction-band bottom, and the electron gains up to 0.09 eV by exchange with itself.", "In r²SCAN another spin lay about as low at a charge of +2 and +1. The hybrid may not have been run with that spin, so such a charge may be more stable than it seems here.", "HSE06 often makes so wide a gap too narrow, by a few tenths of an eV or, in the widest, by over 2 eV, so levels may lie further from one edge or both than is given, and one just inside the true gap may be missed.", "The remaining notes are on the crystal's structure and ground state.", "Learned potentials relaxed some other structures of this formula and put them higher, and DFT didn't calculate them, so one may still be lower."], "on_the_method": {"known_error": "This sort of defect wasn't checked systematically, but donors' levels deeper than 0.1 eV were 0.3 eV from measured ones on average, and anion vacancies' 0.5 eV."}}, "run_times": {"this_property": ["Our DFT code, r²SCAN single point (28 atoms, 18 k-points): 20 s on 4 vCPUs (AMD EPYC).", "Our DFT code, r²SCAN single point (28 atoms, 48 k-points): 13 s on 16 vCPUs (AMD EPYC).", "Our DFT code, r²SCAN single point with band energies, 2 runs (28 atoms, 18 k-points): 13 s (bands at 19 k-points) and 23 s (bands at 44 k-points) on 16 vCPUs (AMD EPYC).", "Our DFT code, HSE06 single point with band energies (28 atoms, 18 k-points, bands at 1 k-point): 3.7 min on 32 vCPUs (AMD EPYC).", "Our DFT code, r²SCAN single point with band energies (28 atoms, 32 k-points, bands at 4 k-points): 14 s on 16 vCPUs (AMD EPYC).", "Our DFT code, r²SCAN DFPT Γ-point phonons, permittivity and Born charges with their ground state (28 atoms, 24 k-points, further k-points of its own for the field's response): 1.8 min on 16 vCPUs (AMD EPYC).", "pydefect, finite-size charge corrections, 34 runs: 2 to 4 s each on 4 vCPUs, summing to 73 s.", "Its runs, timed or not, include those on the perfect crystal, and the semilocal search for the defect's structures."]}}